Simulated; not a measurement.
{"formula": "ZnNi7Fe16O32", "space_group": "P1", "property": "relaxed structure and formation energy", "method": {"name": "r²SCAN+U (U = 2.4 eV on Ni and 2.5 eV on Fe)", "program": "dft", "known_error": "On oxides and halides with a U in our tests, it missed measured formation enthalpies by 0.03 eV per atom and volumes by 1% on average. Its competing phases and elements may have used any of our builds. Put on one zero, their energies agreed within 0.13 meV per atom in nine of ten, but about one magnetic run in fifty ended in another state."}, "notes": ["A learned potential took the relaxation's first steps, and DFT finished it. No distortion of lower symmetry was looked for, except any that an order of spins or orbitals brings, so the crystal may be unstable against one.", "The hull is built from a list of measured and predicted phases of these elements, in the same method. Most of those were relaxed by a learned potential and then loosely by DFT, which in a few left the potential's cell as it was.", "The energies of the metals with a U, and of O₂, F₂ and Cl₂, each have a shift that is fitted to measured formation enthalpies.", "A label such as Ni1 counts that element's sites, in the structure's order.", "The formation energy is relative to hcp Zn, Ni's fitted energy, Fe's fitted energy and O₂'s fitted energy.", "In our tests on oxides, the gap in r²SCAN with a U missed measured ones by 0.5 eV on average, and was about as often too wide as too narrow.", "r²SCAN+U can choose the wrong magnetic order, or give one to a crystal that really has none."], "caution": "Some of these results are doubtful; see the notes after them.", "structure": {"cell": {"a": 8.351, "b": 8.379, "c": 8.378, "alpha": 90.31, "beta": 90.03, "gamma": 90.04}, "sites": [["Zn", "1a", 0.0003, 0.0001, 0.0003], ["Ni", "1a", 0.1209, 0.6266, 0.1239], ["Ni", "1a", 0.122, 0.1251, 0.6216], ["Ni", "1a", 0.1215, 0.8752, 0.3725], ["Ni", "1a", 0.6211, 0.1251, 0.1232], ["Ni", "1a", 0.6215, 0.3757, 0.3728], ["Ni", "1a", 0.6217, 0.6263, 0.6222], ["Ni", "1a", 0.6213, 0.8758, 0.8728], ["Fe", "1a", 0.1207, 0.3738, 0.8726], ["Fe", "1a", 0.2423, 0.2486, 0.2469], ["Fe", "1a", 0.2422, 0.751, 0.7467], ["Fe", "1a", 0.3687, 0.8756, 0.1234], ["Fe", "1a", 0.3729, 0.122, 0.8716], ["Fe", "1a", 0.3718, 0.6266, 0.3725], ["Fe", "1a", 0.3754, 0.3748, 0.6193], ["Fe", "1a", 0.4995, 0.5015, 0.9982], ["Fe", "1a", 0.501, 0.0004, 0.4975], ["Fe", "1a", 0.7424, 0.7519, 0.2471], ["Fe", "1a", 0.7439, 0.2491, 0.7477], ["Fe", "1a", 0.867, 0.3749, 0.126], ["Fe", "1a", 0.8679, 0.6313, 0.8745], ["Fe", "1a", 0.8711, 0.1241, 0.3704], ["Fe", "1a", 0.8713, 0.8766, 0.6241], ["Fe", "1a", 0.9992, 0.5023, 0.498], ["O", "1a", 0.1129, 0.3792, 0.1136], ["O", "1a", 0.1124, 0.88, 0.6184], ["O", "1a", 0.1123, 0.1221, 0.3774], ["O", "1a", 0.113, 0.6161, 0.8756], ["O", "1a", 0.1306, 0.3737, 0.6307], ["O", "1a", 0.1315, 0.6281, 0.3695], ["O", "1a", 0.1345, 0.1391, 0.8644], ["O", "1a", 0.1352, 0.8657, 0.1321], ["O", "1a", 0.3654, 0.3706, 0.8653], ["O", "1a", 0.3696, 0.6312, 0.1306], ["O", "1a", 0.3706, 0.1339, 0.6289], ["O", "1a", 0.3706, 0.8676, 0.367], ["O", "1a", 0.3725, 0.382, 0.3795], ["O", "1a", 0.3727, 0.8823, 0.8789], ["O", "1a", 0.3733, 0.1186, 0.1145], ["O", "1a", 0.3734, 0.6176, 0.6155], ["O", "1a", 0.6108, 0.8797, 0.1181], ["O", "1a", 0.6115, 0.1228, 0.8766], ["O", "1a", 0.612, 0.6208, 0.3769], ["O", "1a", 0.6129, 0.3799, 0.6195], ["O", "1a", 0.6289, 0.3723, 0.1267], ["O", "1a", 0.6295, 0.6283, 0.8678], ["O", "1a", 0.6301, 0.1312, 0.3693], ["O", "1a", 0.6302, 0.871, 0.6268], ["O", "1a", 0.8646, 0.1385, 0.134], ["O", "1a", 0.8654, 0.8654, 0.8618], ["O", "1a", 0.869, 0.6324, 0.6302], ["O", "1a", 0.8697, 0.37, 0.3667], ["O", "1a", 0.8727, 0.6178, 0.1155], ["O", "1a", 0.873, 0.8827, 0.3805], ["O", "1a", 0.8741, 0.1191, 0.615], ["O", "1a", 0.8779, 0.3826, 0.879]], "relaxed_in": "r²SCAN+U (U = 2.4 eV on Ni and 2.5 eV on Fe)", "before_relaxation": {"source": "a calculated one from the Open Quantum Materials Database", "space_group": "P1", "cell": {"a": 8.369, "b": 8.373, "c": 8.384, "alpha": 90.3, "beta": 90.02, "gamma": 90.05}, "sites": [["Zn", "1a", 0, 0, 0], ["Ni", "1a", 0.1211, 0.627, 0.1241], ["Ni", "1a", 0.1224, 0.1252, 0.6216], ["Ni", "1a", 0.1218, 0.8751, 0.3724], ["Ni", "1a", 0.6213, 0.1251, 0.1235], ["Ni", "1a", 0.6214, 0.3759, 0.373], ["Ni", "1a", 0.6214, 0.626, 0.622], ["Ni", "1a", 0.6213, 0.8755, 0.8728], ["Fe", "1a", 0.121, 0.373, 0.8725], ["Fe", "1a", 0.242, 0.2483, 0.2471], ["Fe", "1a", 0.2418, 0.7513, 0.7469], ["Fe", "1a", 0.3675, 0.8756, 0.1235], ["Fe", "1a", 0.372, 0.123, 0.8714], ["Fe", "1a", 0.3723, 0.6263, 0.3728], ["Fe", "1a", 0.3751, 0.3747, 0.6197], ["Fe", "1a", 0.5007, 0.5019, 0.9988], ["Fe", "1a", 0.5017, 0.0004, 0.4976], ["Fe", "1a", 0.7419, 0.752, 0.2469], ["Fe", "1a", 0.7432, 0.2485, 0.7475], ["Fe", "1a", 0.8677, 0.3745, 0.1257], ["Fe", "1a", 0.8686, 0.6311, 0.8743], ["Fe", "1a", 0.8709, 0.1244, 0.3701], ["Fe", "1a", 0.871, 0.8761, 0.6245], ["Fe", "1a", 0.9996, 0.5024, 0.4978], ["O", "1a", 0.1124, 0.3806, 0.1135], ["O", "1a", 0.1125, 0.8807, 0.6176], ["O", "1a", 0.1126, 0.1214, 0.3783], ["O", "1a", 0.1127, 0.616, 0.877], ["O", "1a", 0.1312, 0.3722, 0.631], ["O", "1a", 0.1314, 0.629, 0.3685], ["O", "1a", 0.1348, 0.1389, 0.8643], ["O", "1a", 0.1362, 0.866, 0.1323], ["O", "1a", 0.3648, 0.3698, 0.8645], ["O", "1a", 0.3679, 0.6315, 0.1313], ["O", "1a", 0.3688, 0.1341, 0.6294], ["O", "1a", 0.3687, 0.8673, 0.3666], ["O", "1a", 0.3739, 0.3824, 0.3799], ["O", "1a", 0.3742, 0.8827, 0.8798], ["O", "1a", 0.375, 0.1184, 0.1142], ["O", "1a", 0.3747, 0.6173, 0.6153], ["O", "1a", 0.6106, 0.8802, 0.1172], ["O", "1a", 0.6118, 0.1217, 0.8778], ["O", "1a", 0.6121, 0.6201, 0.3777], ["O", "1a", 0.6128, 0.3806, 0.6185], ["O", "1a", 0.6289, 0.3711, 0.128], ["O", "1a", 0.6295, 0.6292, 0.8667], ["O", "1a", 0.6298, 0.132, 0.3685], ["O", "1a", 0.63, 0.8701, 0.6281], ["O", "1a", 0.8642, 0.1385, 0.1344], ["O", "1a", 0.865, 0.8651, 0.8612], ["O", "1a", 0.8674, 0.6324, 0.6307], ["O", "1a", 0.868, 0.3694, 0.3665], ["O", "1a", 0.8746, 0.6179, 0.1151], ["O", "1a", 0.875, 0.8828, 0.3807], ["O", "1a", 0.8758, 0.1185, 0.6147], ["O", "1a", 0.8788, 0.3829, 0.8801]]}}, "values": {"formation_energy_eV_per_atom": -1.608, "energy_above_hull_meV_per_atom": 3, "band_gap_eV": 1.69, "density_g_per_cm3": 5.33, "volume_Å3_per_atom": 10.47, "magnetic_order": "ferrimagnetic", "kind_of_order_is_decided_in_this_method": true, "net_moment_μB_per_formula_unit": 24.0, "dimensions_of_bonding": 3, "is_polar": true, "nearest_neighbours_Å": {"Fe–O": 1.87, "Zn–O": 1.94, "Ni–O": 2.01}, "neighbours": {"Zn": "4 O (1 at 1.94, 2 at 1.97 and 1 at 1.98 Å) [ZnO₄ tetrahedron]", "Ni1, Ni2, Ni3, Ni4, Ni5, Ni6 and Ni7": "6 O at 2.01 to 2.08 Å [NiO₆ octahedron, angles 85 to 96°]", "Fe1, Fe4, Fe5, Fe6, Fe7, Fe12, Fe13, Fe14 and Fe15": "6 O at 1.95 to 2.09 Å [FeO₆ octahedron, angles 84 to 97°]", "Fe2, Fe3, Fe8, Fe9, Fe10, Fe11 and Fe16": "4 O at 1.87 to 1.92 Å [FeO₄ tetrahedron]", "O1, O4, O5, O10, O11, O12, O13, O14, O15, O16, O27, O28, O29, O30 and O31": "3 Fe at 1.89 to 2.06 Å and 1 Ni at 2.07 to 2.08 Å", "O2, O3, O6, O17, O18, O19, O20, O21, O22, O23 and O24": "2 Fe at 1.87 to 2.02 Å and 2 Ni at 2.05 to 2.07 Å", "O7, O25 and O26": "2 Fe at 1.96 to 2.00 Å, 1 Zn at 1.97 to 1.98 Å and 1 Ni at 2.04 Å", "O8": "1 Zn at 1.94 Å, 1 Fe at 1.95 Å and 2 Ni at 2.01 and 2.02 Å", "O9 and O32": "4 Fe at 1.92 to 2.09 Å"}, "shortest_distances_of_other_pairs_Å": {"Ni–Fe": 2.91, "Ni–Ni": 2.94, "Fe–Fe": 2.94, "Zn–Fe": 3.41, "Zn–Ni": 3.45}, "lowest_mixture_of_other_formulas": [{"formula": "NiFe2O4", "space_group": "Imma", "share_of_atoms": 0.875, "formation_energy_eV_per_atom": -1.598, "structure_is_from": "the Materials Project"}, {"formula": "ZnFe2O4", "space_group": "Fd-3m", "share_of_atoms": 0.125, "formation_energy_eV_per_atom": -1.705, "structure_is_from": "the Materials Project"}], "energy_above_that_mixture_meV_per_atom": 3}, "notes_on_the_results": {"notes": ["Through its 4 O, Zn shares corners with 5 Ni and 7 Fe. Through its 6 O, each Ni shares edges with 1 to 2 Ni and 4 to 5 Fe, and corners with 0 to 1 Zn and 5 to 6 Fe. Through its 4 to 6 O, each Fe shares edges with 0 to 4 Ni and 0 to 4 Fe, and corners with 0 to 1 Zn, 0 to 6 Ni and 5 to 7 Fe (Fe–O–Fe 122 to 126°).", "No other structure of this formula was found to lie lower.", "Occupations of the d shells' natural orbitals, out of 1 for each spin, with U = 2.5 eV on Fe and 2.4 eV on Ni: Ni1, majority 1.00 × 3, 0.99 × 2 and minority 0.99 × 3, 0.17, 0.15; Ni2, majority 1.00 × 3, 0.99 × 2 and minority 1.00, 0.99 × 2, 0.17, 0.16; Ni3, majority 1.00 × 3, 0.99 × 2 and minority 1.00, 0.99 × 2, 0.17, 0.15; Ni4, majority 1.00 × 3, 0.99 × 2 and minority 1.00, 0.99 × 2, 0.17, 0.16. Other sites are left out.", "Whether the band gap is direct is left open, since the calculated cell is nearly 4 copies of a smaller one, whose bands it folds together."]}, "run_times": {"relaxation_and_ground_state": ["The learned potential PET-OMat, first guess at the structure, which DFT may not use (56 atoms): 12 s on 4 vCPUs (AMD EPYC).", "r²SCAN+U single point, 58 runs: from 20 s (56 atoms, 16 k-points, spin-polarised, light settings) to 6.6 min (56 atoms, 90 k-points, spin-polarised) on 16 vCPUs, summing to 84 min.", "r²SCAN+U relaxation, 2 runs (56 atoms, 16 k-points, spin-polarised, 5 steps): 93 s to 2.2 min each on 16 vCPUs (Intel Xeon).", "r²SCAN+U single point with band energies, 2 runs (56 atoms, 90 k-points, spin-polarised): 3.2 min (bands at 7 k-points) and 13 min (bands at 79 k-points) on 16 vCPUs (Intel Xeon).", "Together these used 28 vCPU-hours."]}}